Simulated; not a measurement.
{"step": "cyclo[CCH2CH2CHCHCH2CHCH]* + O* → cyclo[CCCH2CH2CHCHCH2CH]* + OH*", "face": "Rh(211)", "about": "Part of a network of reactions for the thermal atomic layer deposition of Rh on itself. The slab was cut from the crystal at rev-vdW-DF2's lattice (a = 3.811 Å), and is 8.4 Å thick, with its lowest 50% of atoms held. It has (111) terraces three atoms wide, between (100) steps. In rev-vdW-DF2's tests of this slab with Cl, CO and an adatom, a finer k-mesh than the energies' moved an energy of adsorption by up to 0.02 eV (1.3%), a wider cell (where the site was the same) by 0.006 eV (0.4%), and more held layers by 0.03 eV (1.7%), where the percentages are of those energies' mean size. The clean slab has no moment in rev-vdW-DF2, but r²SCAN+rVV10 has a magnetic state that is 2 meV an atom lower, which isn't used.", "method": "Plane-wave PAW DFT in our DFT code. rev-vdW-DF2 made the structures and vibrations, from starts that learned potentials proposed, and r²SCAN+rVV10, optB88-vdW and RPBE are single points on those structures. optB88-vdW is close kin to rev-vdW-DF2, so their agreement shows little, and RPBE has no dispersion, so it binds large fragments too weakly. A star marks what is adsorbed. Each fragment is alone in its cell on a clean face, where a film that grows is crowded and rough. Energies are electronic, with no zero-point energy unless they say so. The slab is Rh72, with its lowest 36 atoms held, in a cell of 1.07 nm² by 25 Å, with a dipole correction. Its k-mesh is 2×2 shifted for structures and 3×3 for energies, which are extrapolated from a Gaussian smearing of 0.2 eV. Each energy had a search for lower electronic states. rev-vdW-DF2's also tested for a magnet, and the other methods have spin only where it found one. Wavenumbers are with the slab held still, so by the reduced mass the stretch of a bond to one of its atoms is too low, by up to about half where that atom is much the lighter. Reactants and products are each at their lowest found, and apart, from runs that aren't among those timed here. Atoms count as bonded within 1.22 times the sum of their covalent radii plus 0.1 Å, and hollows of different stacking aren't told apart.", "search": "The learned potential PET-MAD began 18 scans and 40 guesses with the bonds half made, and refined the lowest, which it also tried at 24 other places. Another learned potential climbed from 32 copies of the lowest tops. DFT tried 1 of the lowest paths, and a lower one may exist. Moves between sites and conformers are taken to be faster than the step. One calculator jumped between all these structures, which is the likely cause of any warning on its trajectory's energy.", "known_errors": ["Against 15 barriers of small molecules on Ru, Rh, Ir and NiAl, derived from measurements (three are those of functionals that match molecular beams, one of them RPBE), the mean absolute error was 0.41 eV (46% of the mean size) in rev-vdW-DF2, 0.50 (55%) in r²SCAN+rVV10, 0.35 (39%) in optB88-vdW and 0.16 (18%) in RPBE. On average rev-vdW-DF2 put the 7 from the gas 0.56 eV (77%) too low, the 5 splittings on the surface 0.29 eV (31%) too low and the 3 recombinations 0.28 eV (22%) too high. In rev-vdW-DF2, 29 differences between them of over 0.2 eV (0.87 on average) were 58% off, and 86% had the right sign. So rev-vdW-DF2 missed our pass mark (0.2 eV and 25%, with differences under 50% off and 85% right in sign). RPBE met it. Trends between faces are barely tested. No measured case had a halogen, a precursor or a large ligand, or was on Mo or a silicide.", "A random 162 steps were searched again on PET-MAD alone, about three times as hard and from another seed. In rev-vdW-DF2 its top was over 0.1 eV lower (about 14% of a typical barrier) in 24, and that much higher in 11. Only 10 of the lower ones were converged saddles that lead to the products, and those were at most 0.5 eV lower.", "As a test of the program alone, VASP made r²SCAN+rVV10 single points on the same structures for 1099 steps of smaller fragments without spin. Its barriers differed from our DFT code's by a mean 0.004 eV (0.6% of their mean size), and by at most 0.03."], "outcome": "The top is a saddle that was converged on DFT's forces, with a negative curvature along its mode. DFT relaxations from its two sides gave the structures before and after it. Those could stop at 0.05 eV/Å, so either may be a shelf and no true minimum.", "top_above_the_reactants_eV": {"rev-vdW-DF2": 1.19, "r²SCAN+rVV10": 1.13, "optB88-vdW": 1.26, "RPBE": 1.59, "range": "0.46 eV, 36% of their mean size (0.13 eV without RPBE)"}, "reaction_energy_eV": {"rev-vdW-DF2": -0.29, "r²SCAN+rVV10": -0.46, "optB88-vdW": -0.24, "RPBE": -0.08, "range": "0.38 eV, 142% of their mean size (0.22 eV without RPBE)", "signs": "agree"}, "rates": {"about": "By transition-state theory, at kT/h over the highest in free energy of the top and the two sides, with no tunnelling, diffusion or count of equivalent paths. Where two fragments meet, a constant is per site, and is to be multiplied by both coverages. The adsorbate's atoms vibrate harmonically on a rigid slab, with imaginary modes and those under 50 cm⁻¹ raised to that, which understates the entropy of what is loosely bound.", "°C": [200, 300, 400], "forward": {"rev-vdW-DF2_zero_point_change_to_the_top_eV": -0.16, "rev-vdW-DF2_prefactor_over_the_top_at_300_°C_per_s": "5.6e+12", "log10_rate_constant_per_s": {"rev-vdW-DF2": [1.7, 3.7, 5.1], "r²SCAN+rVV10": [2.3, 4.2, 5.5], "optB88-vdW": [0.9, 3.0, 4.5], "RPBE": [-2.6, 0.1, 2.1], "range": [4.9, 4.1, 3.4], "range_without_RPBE": [1.4, 1.2, 1.0]}}, "backward": {"rev-vdW-DF2_zero_point_change_to_the_top_eV": -0.15, "rev-vdW-DF2_prefactor_over_the_top_at_300_°C_per_s": "3.1e+12", "log10_rate_constant_per_s": {"rev-vdW-DF2": [-1.7, 0.8, 2.6], "r²SCAN+rVV10": [-2.9, -0.2, 1.7], "optB88-vdW": [-1.9, 0.6, 2.4], "RPBE": [-3.7, -0.8, 1.2], "range": [2.0, 1.6, 1.4], "range_without_RPBE": [1.2, 1.0, 0.9]}}}, "in_rev-vdW-DF2": {"apart": {"cyclo[CCH2CH2CHCHCH2CHCH]*": "C to 2 Rh; C to 1 Rh (×4)", "O*": "O to 2 Rh", "cyclo[CCCH2CH2CHCHCH2CH]*": "C to 2 Rh (×2); C to 1 Rh (×3)", "OH*": "O to 2 Rh"}, "along_the_path": {"before": {"eV_against_the_top_on_the_structures_mesh": -0.77, "parting_C2–H3_Å": 1.1, "forming_H3–O19_Å": 2.28, "bonded": "C to 2 Rh; C to 1 Rh (×4); O to 3 Rh"}, "top": {"eV_against_the_top_on_the_structures_mesh": 0.0, "parting_C2–H3_Å": 1.35, "forming_H3–O19_Å": 1.28, "bonded": "C to 2 Rh (×2); C to 1 Rh (×3); O to 3 Rh"}, "after": {"eV_against_the_top_on_the_structures_mesh": -0.79, "parting_C2–H3_Å": 4.14, "forming_H3–O19_Å": 0.98, "bonded": "C to 2 Rh (×2); C to 1 Rh (×3); O to 2 Rh"}}, "at_the_top": {"bonds_to_the_slab_Å": {"C1–Rh(s)": [2.03, 2.08], "C2–Rh(s)": [2.23, 2.27], "C4–Rh(s)": [2.09], "C9–Rh(s)": [2.18], "C11–Rh(s)": [2.17], "O19–Rh(s)": [2.05, 2.08, 2.38]}, "own_bonds_Å": {"C1–C2": 1.46, "C2–H3": 1.35, "C2–C4": 1.45, "C4–C6": 1.52, "C6–C9": 1.53, "C9–C11": 1.42, "C11–C13": 1.51, "C1–C16": 1.53, "C13–C16": 1.54}, "bader_charge_e": -0.94, "bader_charges_e": {"C1": -0.18, "C2": -0.3, "C4": -0.08, "C6": 0.05, "C9": -0.09, "C11": -0.09, "C13": 0.05, "C16": 0.03, "O19": -0.86}, "work_function_eV": {"clean": 5.15, "with_it": 4.3}, "d_band_centre_of_the_bonded_atoms_when_clean_eV": -1.75, "largest_move_of_a_slab_atom_Å": 0.17, "wavenumbers_cm-1": "1432i 87 122 141 156 233 245 270 280 309 363 380 412 453 467 516 553 586 662 680 769 773 811 829 852 867 916 942 973 1002 1005 1028 1079 1137 1163 1175 1183 1191 1233 1251 1264 1302 1315 1344 1393 1404 1412 1429 2819 2878 2890 2922 2942 2964 2971 3001 3040", "structure_Å": "C1 0.00 0.00 0.67; C2 1.10 -0.96 0.78; H3 2.27 -0.30 0.92; C4 1.03 -2.00 1.79; H5 1.98 -2.41 2.15; C6 -0.11 -2.00 2.80; H7 -0.09 -2.96 3.34; H8 0.10 -1.22 3.57; C9 -1.52 -1.81 2.24; H10 -2.14 -2.71 2.31; C11 -2.22 -0.57 2.19; H12 -3.31 -0.63 2.33; C13 -1.59 0.77 2.51; H14 -1.51 0.89 3.61; H15 -2.28 1.56 2.17; C16 -0.22 0.96 1.85; H17 0.61 0.82 2.57; H18 -0.13 2.01 1.49; O19 3.22 0.55 0.86; Rh(s) -0.23 0.59 -1.26; Rh(s) -1.66 -1.16 0.17; Rh(s) 1.83 -1.15 -1.31; Rh(s) 0.40 -2.98 0.05; Rh(s) 2.23 1.48 -0.71; Rh(s) 4.28 -0.31 -0.67; Rh(s) 4.64 2.26 0.01"}}, "run_times": ["a search for a fragment's poses with the learned potential PET-MAD (90 atoms): 537 s on 16 vCPUs (AMD EPYC).", "a search for a step's saddles with the learned potential PET-MAD (91 atoms): 1,487 s on 16 vCPUs (AMD EPYC).", "rev-vdW-DF2 search for a saddle and its ends in our DFT code, with the learned potential PET-MAD choosing the steps (91 atoms): 603 s on 16 vCPUs (AMD EPYC).", "rev-vdW-DF2 relaxation of a slab in our DFT code (72 atoms): 34 s on 16 vCPUs (AMD EPYC).", "rev-vdW-DF2 single point on a slab in our DFT code, with a search for lower electronic states, 3 runs (72 to 91 atoms): 25 to 505 s each on 16 vCPUs (AMD EPYC, Intel Xeon).", "r²SCAN+rVV10 single point on a slab in our DFT code, with a search for lower electronic states, 2 runs (72 to 91 atoms): 122 to 324 s each on 16 vCPUs (AMD EPYC).", "optB88-vdW single point on a slab in our DFT code, with a search for lower electronic states, 2 runs (72 to 91 atoms): 38 to 51 s each on 16 vCPUs (AMD EPYC).", "RPBE single point on a slab in our DFT code, with a search for lower electronic states, 2 runs (72 to 91 atoms): 29 to 76 s each on 16 vCPUs (AMD EPYC, Intel Xeon).", "searches for saddles and their ends with a learned potential, and not DFT (91 atoms): 18 s on one shared H100.", "rev-vdW-DF2 force constants of an adsorbate by finite differences in our DFT code, 4 runs (91 atoms): 469 to 1,689 s each on 16 vCPUs (AMD EPYC, Intel Xeon)."]}